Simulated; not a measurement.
{"fragment": "H", "formula": "H", "covered_by": "Rh*, 16 in the cell, or 15.8 a nm²", "face": "RhAl(110)", "about": "Part of a network of reactions for the thermal atomic layer deposition of RhAl on itself. The slab was cut from the crystal at rev-vdW-DF2's lattice (a = 2.990 Å), and is 6.4 Å thick, with its lowest 50% of atoms held and Al and Rh outermost. In rev-vdW-DF2 it had the lowest surface energy of 8 endings of 5 low-index faces that aren't polar, each in its smallest cell, at chemical potentials midway between those of the film's equilibria with its two neighbouring solids. In rev-vdW-DF2's tests of this slab with Cl, CO and an adatom, a finer k-mesh than the energies' moved an energy of adsorption by up to 0.04 eV (2.3%), a wider cell (where the site was the same) by 0.009 eV (0.5%), and more held layers by 0.06 eV (3.7%), where the percentages are of those energies' mean size.", "method": "Plane-wave PAW DFT in our DFT code. rev-vdW-DF2 made the structures and vibrations, from starts that learned potentials proposed, and r²SCAN+rVV10, optB88-vdW and RPBE are single points on those structures. optB88-vdW is close kin to rev-vdW-DF2, so their agreement shows little. RPBE has no dispersion, so it binds large fragments too weakly, to the slab and to each other. A star marks what is adsorbed. Energies are electronic, with no zero-point energy unless they say so. PET-MAD ran with D3 dispersion. The slab is Al32Rh32, with its lowest 32 atoms held, in a cell of 1.01 nm² by 22.5 Å, with a dipole correction. Its k-mesh is 2×2 shifted for structures and 3×3 for energies, which are extrapolated from a Gaussian smearing of 0.2 eV. Each energy had a search for lower electronic states. rev-vdW-DF2's also tested for a magnet, and the other methods have spin only where it found one. In a bond or a structure the slab's atoms are marked (s) and the layer's (l), and z is from the slab's highest atom under the layer alone. Atoms count as bonded within 1.22 times the sum of their covalent radii plus 0.1 Å, and hollows of different stacking aren't told apart. Wavenumbers are with the slab held still, so by the reduced mass the stretch of a bond to one of its atoms is too low, by up to about half where that atom is much the lighter. The layer is held still too, so the stretch of a heavy atom's bond to one of its light atoms can be several times too low. The layer serves as the surface. Its atoms stay near their places in the lowest arrangement found in which all touch the slab, and none of the slab's moves by over about 1.8 Å. Each energy is taken against that layer alone. Whatever the equation names is added to the whole layer. Whether such a layer would form, or last at a process's temperature, isn't tested here.", "the_layer_alone_in_rev-vdW-DF2": {"copies_by_their_bonds": {"Rh to 1 Al and 2 Rh": 6, "Rh to 2 Al and 1 Rh": 6, "Rh to 2 Al and 2 Rh": 4}, "contacts_of_bonding_length_between_copies": {"Rh–Rh": 44}}, "known_errors": ["Against 9 binding energies of H, O and small molecules on Ru, Rh and Ir, derived from measurements, the mean absolute error was 0.33 eV (29% of the mean size) in rev-vdW-DF2, 0.49 (43%) in r²SCAN+rVV10, 0.33 (29%) in optB88-vdW and 0.29 (25%) in RPBE. In rev-vdW-DF2, all of them were too strong. RPBE's error is mostly that of NH₃ and two alkanes, which it binds too weakly or not at all. In rev-vdW-DF2, 7 differences between them of over 0.2 eV (0.61 on average) were 25% off, and 100% had the right sign. So rev-vdW-DF2 missed our pass mark (0.2 eV and 25%, with differences under 50% off and 85% right in sign). Trends between faces are barely tested. No measured case had a halogen, a precursor or a large ligand, or was on Mo or a compound.", "That check is of clean faces. Among spectators only two values were checked, water's binding among O on Ru and CO's barrier to burning among O on Rh (with 0.44 of a layer, against the measured 0.5), and the mean absolute error was 0.18 eV (20% of the mean size) in rev-vdW-DF2, 0.33 (37%) in r²SCAN+rVV10, 0.18 (21%) in optB88-vdW and 0.27 (30%) in RPBE. These are too few for a pass.", "A lower arrangement may exist. A fragment that is no step's reactant has seldom had such a start.", "Of 161 random states and tops on covered faces, a search twice as long from another seed found one lower by over 0.1 eV for 29 (18%), by 1.12 eV at most, and only a higher one for 25. It found one for 1 of the 2 that had none.", "In 14 random cases with no spin in the narrower cells, VASP's r²SCAN+rVV10 gave the saddles' heights over their two ends within 0.008 eV of this program's on average (1.0% of their mean size), and 0.04 eV at worst."], "search": "The learned potential PET-MAD relaxed 32 starts. Another learned potential relaxed the lowest again, with more starts. DFT relaxed 5 of the proposed structures.", "reaction": "0.5 H2(g) → H*", "its_energy_eV": {"covered": {"rev-vdW-DF2": -0.64, "r²SCAN+rVV10": -0.77, "optB88-vdW": -0.57, "RPBE": -0.47, "range": "0.30 eV, 49% of their mean size (0.20 eV without RPBE)", "signs": "agree"}, "clean": {"rev-vdW-DF2": -0.49, "r²SCAN+rVV10": -0.6, "optB88-vdW": -0.43, "RPBE": -0.37}}, "rise_from_the_clean_face_eV": {"rev-vdW-DF2": -0.15, "r²SCAN+rVV10": -0.17, "optB88-vdW": -0.14, "RPBE": -0.11, "range": "0.06 eV, 42% of their mean size (0.03 eV without RPBE)", "signs": "agree"}, "in_rev-vdW-DF2": {"bonded": "H to 3 Rh", "bonded_on_the_clean_face": "H to 1 Al and 2 Rh", "bonds_to_the_slab_Å": {"H1–Rh(l)": [1.81, 1.82, 1.95]}, "bader_charge_e": -0.16, "work_function_eV": {"the_layer_alone": 5.35, "with_it": 5.36}, "wavenumbers_cm-1": "589 909 1071", "structure_Å": "H1 0.00 0.00 2.92; Rh(l) 0.30 1.54 2.01; Rh(l) -1.21 -1.01 2.02; Rh(l) 1.41 -0.99 2.00"}, "run_times": ["a search for a fragment's layers with the learned potential PET-MAD (88 atoms): 1,387 s on 16 vCPUs (AMD EPYC).", "anneals by molecular dynamics, and relaxations with a learned potential, and not DFT (80 atoms): 131 s on one shared H100.", "relaxations with a learned potential, and not DFT, 2 runs (80 to 81 atoms): 2 to 4 s each on one shared H100.", "rev-vdW-DF2 relaxation of a slab in our DFT code, 9 runs (80 to 81 atoms): 70 to 222 s each on 16 vCPUs (AMD EPYC, Intel Xeon).", "rev-vdW-DF2 single point on a slab in our DFT code, with a search for lower electronic states, 3 runs (80 to 81 atoms): 87 to 471 s each on 16 vCPUs (AMD EPYC, Intel Xeon).", "a search for a fragment's poses with the learned potential PET-MAD (81 atoms): 48 s on 16 vCPUs (AMD EPYC).", "r²SCAN+rVV10 single point on a slab in our DFT code, with a search for lower electronic states, 2 runs (80 to 81 atoms): 109 to 145 s each on 16 vCPUs (AMD EPYC).", "optB88-vdW single point on a slab in our DFT code, with a search for lower electronic states, 2 runs (80 to 81 atoms): 48 to 51 s each on 16 vCPUs (AMD EPYC, Intel Xeon).", "RPBE single point on a slab in our DFT code, with a search for lower electronic states, 2 runs (80 to 81 atoms): 33 to 64 s each on 16 vCPUs (AMD EPYC, Intel Xeon).", "rev-vdW-DF2 force constants of an adsorbate by finite differences in our DFT code (81 atoms): 89 s on 16 vCPUs (Intel Xeon)."]}